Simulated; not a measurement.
{"formula": "Cs2RbHgH5", "space_group": "I4/mcm", "property": "orbital make-up of the electronic states", "method": {"name": "r²SCAN, with Löwdin's projections of the states", "program": "our DFT code", "known_error": "In our tests on 61 crystals, our DFT code and VASP agreed within 0.05 eV on a centre and 1 point on a share nine times in ten, but another choice of orbitals often changes a share by 10 to 60% of itself, and typically moves a centre by 0.1 eV, or by 0.3 for an early metal's d and 0.7 for a metal's p."}, "notes": ["Our DFT code projects the states on free atoms' orbitals, made orthogonal by Löwdin's method, and our own script averages over energy, so counts and shares are approximate.", "A shell's centre is the mean energy of the middle 80% of its filled states, over all its element's atoms, and its marks are the means around their 10% and 90% points. Its count includes its share of the bonds, so a formally empty shell has one too.", "The shares of the highest filled and the lowest empty state are means over any states that are degenerate with them. Those within 0.3 eV can differ, since a flatter band nearby can outweigh that state.", "The empty d shell of Cs isn't projected on, so the other atoms' shares take in part of that weight.", "These states are calculated without spin–orbit coupling, which would split Cs 5p, Hg 5d and Rb 4p.", "The remaining notes are on the crystal's structure and ground state.", "The gap in r²SCAN is typically 20 to 30% too narrow, by our tests."], "caution": "Some of these results are doubtful; see the notes after them.", "structure": {"cell": {"a": 8.306, "c": 12.519}, "sites": [["Cs", "8h", 0.1803, 0.6803, 0], ["Rb", "4a", 0, 0, 0.25], ["Hg", "4b", 0, 0.5, 0.25], ["H", "4c", 0, 0, 0], ["H", "16l", 0.1237, 0.6237, 0.3349]], "relaxed_in": "r²SCAN", "starting_structure": "a calculated one from the Alexandria database"}, "values": {"filled_shells": {"Cs 5p": {"electrons_per_atom": 6.0, "centre_eV": -8.37, "lower_mark_eV": -8.7, "upper_mark_eV": -7.9}, "Rb 4p": {"electrons_per_atom": 6.0, "centre_eV": -11.31, "lower_mark_eV": -11.3, "upper_mark_eV": -11.3}, "Hg 5d": {"electrons_per_atom": 9.9, "centre_eV": -6.41, "lower_mark_eV": -6.8, "upper_mark_eV": -4.6}, "H 1s": {"electrons_per_atom": 1.6, "centre_eV": -1.88, "lower_mark_eV": -6.4, "upper_mark_eV": -0.5}}, "shares_within_0.3_eV_of_the_valence_band_top_percent": {"H 1s": 85, "the rest": 15}, "shares_within_0.3_eV_of_the_conduction_band_bottom_percent": {"H 1s": 3, "the rest": 97}, "shares_of_the_highest_filled_state_percent": {"H 1s": 92, "the rest": 8}, "shares_of_the_lowest_empty_state_percent": {"the rest": 100}}, "ground_state": {"method": "r²SCAN", "program": "our DFT code", "energy_above_hull_meV_per_atom": 15, "magnetic_order": "none"}, "notes_on_the_results": {"notes": ["Energies are from the valence-band top, and states are counted down to −12 eV, or −17 for Cs 5p, Rb 4p and Hg 5d. A shell may have gaps between its marks, so its centre is a mean and needn't be a level. Weight in a distant band can pull a mark far out, and the centre too.", "The highest energy at which Cs 5p holds most of the states is −7.95 eV, and the next band begins 1.10 eV above that. The highest energy at which Rb 4p holds most of the states is −11.25 eV, and the next band begins 2.20 eV above that.", "The rest of the states lies in shells that aren't named, such as most elements' outer s, or in no orbital, as between the atoms. At the conduction-band bottom it is so large that the named shells are a poor description. Most metals' empty p shells aren't projected on, so their neighbours' counts and shares take in part of that weight."]}, "run_times": {"this_property": ["Our DFT code, r²SCAN single point with density of states (18 atoms, 4×4×4 k-mesh, 9×9×9 k-mesh for the density of states): 44 s on 16 vCPUs (Intel Xeon)."]}}